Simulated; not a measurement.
{"subject": "Diffusion of one Ta adatom at a B step (with a triangular microfacet) of Rh(111)", "series": ["Adatoms at a B step (with a triangular microfacet) of Rh(111), in which the adatom changes", "Ta adatoms at a B step (with a triangular microfacet) of metals' close-packed faces, in which the substrate's metal changes"], "substrate": "The cell has Rh₉₆ and one adatom, in 10.69 × 12.54 Å at 90°, and is 24.7 Å high. It was cut from the fcc crystal (a = 3.780 Å in PBEsol), with close-packed rows along x, and its lowest 48 atoms are held. The slab is the vicinal (3 3 2) face, whose straight steps have no kinks and lie only five or six rows apart. The clean slab was relaxed in each semilocal method, also from one random shake, which found nothing lower by over 0.02 eV. No other reconstruction was tried, whatever the real face does.", "method": {"PBEsol": "Plane-wave PAW in the DFT code, with a cutoff of 420 eV (the middle of a smooth one), 3 × 3 k-points centred on Γ, Gaussian smearing of 0.15 eV extrapolated to zero, and a dipole correction. Sites and saddles were run without spin, unless a test of each found a lower magnetic state. Each site and saddle is converged to 0.03 eV/Å on DFT's own forces, and each saddle's DFT curvature along its path is negative or nearly zero, unless a doubt says otherwise. Forces had an SCF tolerance of 1e-6 eV an atom, which is looser than the default. Each energy had the default, and the program's search for lower electronic states. In a magnetic slab that search keeps the order of the slab's moments.", "r²SCAN+rVV10": "Converged in the same way at its own lattice constant (+0.2%), with a cutoff of 450 eV. Its points began at PBEsol's, and it had no search of its own for other sites or paths.", "RPBE": "Converged in the same way at its own lattice constant (+1.9%), with a cutoff of 420 eV. Its points began at PBEsol's, and it had no search of its own for other sites or paths.", "search": "The learned potential PET-MAD-S v1.6.0, corrected to this case's 32 PBEsol points, proposed the structures. From 19 unlike places it found 7 sites and traced 4 paths between sites, and 2 exchanges with one surface atom, of which DFT followed the lowest if it came within about 0.6 eV of the hops. Every energy here is DFT's, but which sites a saddle joins, and the stability of each point in other directions, rest on that corrected potential.", "left_out": "The energies have no zero-point or thermal part, and no spin–orbit coupling. The cell is neutral, and the surface has no defects but those named."}, "known_errors": ["Against 5 measured barriers along steps, r²SCAN+rVV10's median error is 35% (0.27 eV), and against 10 measured Ehrlich–Schwoebel barriers it is 0.15 eV (120% of their mean size), with 0.68 eV the worst. PBEsol's are 39% and 136%, and RPBE's 30% and 98%. Always guessing the median measured value would err by 18% and 0.05 eV (44%), so both miss our marks. It was noticed afterwards that one measured descent probably counts from a trap at the step's brink. Counted so, r²SCAN+rVV10's median error falls to 0.10 eV (85%), which still misses. Real steps have kinks, at which descent can be easier. On flat faces, mostly of metals, r²SCAN+rVV10's barriers have a median error of 26% against 87 measurements, which misses our mark of 20%.", "Against 26 measured adsorption energies of metal atoms, nearly all on metals, r²SCAN+rVV10's median error is 26% (0.53 eV; always guessing the measured median gives 15%), and it binds too strongly in 21. That misses our mark of 10%.", "A harder search from other starts, begun on another potential, was made for 7 random cases of this sort (1 slower one had not ended, and may do worse). It changed none of 27 barriers by over 0.03 eV, and 1 more had a value in only one of the searches. Rearranged structures are only met by chance, and it met one over 0.1 eV below the usual search's lowest in none of those cases.", "In 4 random cases at steps, one more layer with a finer k-mesh and more vacuum changed barriers by a mean of 0.02 eV (4% of their mean size) and at most 0.05 eV, and adsorption energies by a mean of 0.01 eV (1% or less of their mean size) and at most 0.01 eV. It changed one case's Ehrlich–Schwoebel barriers by more, from +0.09 to -0.06 eV by a hop, and from -0.07 to -0.16 by exchange. Wider terraces weren't tried. "], "meanings": "An adsorption energy is from the clean slab and the free atom, and is negative where the atom binds. The terrace's hop runs along the step, between the first and second rows behind the edge's own. A barrier for descending counts from the lowest site at the brink, or from the terrace's if the brink has none. An Ehrlich–Schwoebel barrier is the descent's saddle less that of the terrace's hop. In an exchange the adatom takes the place of an atom of the edge, and pushes it out to the step's foot. Exchange on the terrace and along the foot isn't covered, though on some (100) faces it is the terrace's easier move.", "doubts": ["Some of these results are doubtful; see the notes after them."], "energies_eV": {"barrier for hopping on the terrace": {"PBEsol": 0.415, "r²SCAN+rVV10": 0.426, "RPBE": 0.386}, "barrier for hopping along the step's foot": {"PBEsol": 0.521, "r²SCAN+rVV10": 0.499, "RPBE": 0.429}, "barrier for descending by a hop": {"PBEsol": 0.838, "r²SCAN+rVV10": 0.89, "RPBE": 0.82}, "Ehrlich–Schwoebel barrier, by a hop": {"PBEsol": 0.999, "r²SCAN+rVV10": 1.064, "RPBE": 0.926}, "barrier for descending by exchange": {"PBEsol": 0.045, "r²SCAN+rVV10": 0.038, "RPBE": 0.048}, "Ehrlich–Schwoebel barrier, by exchange": {"PBEsol": 0.206, "r²SCAN+rVV10": 0.212, "RPBE": 0.154}, "energy at the step's foot, from the terrace": {"PBEsol": -1.01, "r²SCAN+rVV10": -1.007, "RPBE": -0.829}, "adsorption energy at the step's foot": {"PBEsol": -9.688, "r²SCAN+rVV10": -9.117, "RPBE": -8.078}, "adsorption energy in the rearranged structure": {"PBEsol": -9.979}}, "agreement_between_methods": ["The barrier for hopping along the step's foot spans 0.092 eV among these 3 methods, or 19% of their mean size.", "The adsorption energy at the step's foot spans 1.610 eV among these 3 methods, or 18% of their mean size.", "Of descent by a hop and descent by exchange, descent by exchange is lower in PBEsol, r²SCAN+rVV10 and RPBE.", "They agree on the sign of each energy that more than one of them gives."], "sites_and_saddles_in_PBEsol": {"terrace site": {"nearest_neighbours_A": "3 Rh at 2.33", "distance_beyond_the_edge's_row_A": -3.77, "height_over_the_edge's_row_A": 1.8, "most_displaced_atom_of_the_slab": "Rh, by 0.15 Å", "adatom's_Bader_charge_e": 1.03, "adatom's_Hirshfeld_moment_muB": 0.0, "change_in_the_work_function_eV": -0.68, "atoms_around_the_adatom_A": "Ta 0.00 0.00 0.00; Rh 0.00 1.90 -1.35; Rh 1.43 -0.51 -1.77; Rh -1.43 -0.51 -1.77; Rh 0.00 -2.76 -2.23; Rh 2.69 1.82 -1.45; Rh -2.69 1.82 -1.45; Rh 0.00 0.68 -3.83"}, "saddle on the terrace": {"energy_over_the_terrace_site_eV": 0.415, "nearest_neighbours_A": "1 Rh at 2.26, 1 Rh at 2.27, 1 Rh at 2.65", "distance_beyond_the_edge's_row_A": -3.32, "height_over_the_edge's_row_A": 1.76, "most_displaced_atom_of_the_slab": "Rh, by 0.20 Å", "adatom's_Bader_charge_e": 1.02, "adatom's_Hirshfeld_moment_muB": 0.0, "change_in_the_work_function_eV": -0.64, "adatom's_rough_share_of_the_motion_along_the_path": 0.9, "atoms_around_the_adatom_A": "Ta 0.00 0.00 0.00; Rh 0.83 1.53 -1.45; Rh -0.70 -1.04 -1.89; Rh -1.89 1.31 -1.32; Rh 2.06 -0.89 -1.78; Rh -0.60 3.65 -1.14; Rh -3.31 -0.91 -1.88; Rh 0.74 0.23 -3.86; Rh 0.74 -3.21 -2.29; Rh 3.45 1.39 -1.50"}, "site at the brink": {"energy_over_the_terrace_site_eV": 0.576, "nearest_neighbours_A": "3 Rh at 2.32", "distance_beyond_the_edge's_row_A": -0.65, "height_over_the_edge's_row_A": 1.76, "most_displaced_atom_of_the_slab": "Rh, by 0.17 Å", "adatom's_Bader_charge_e": 0.98, "adatom's_Hirshfeld_moment_muB": 0.0, "change_in_the_work_function_eV": -0.63, "atoms_around_the_adatom_A": "Ta 0.00 0.00 0.00; Rh -1.44 1.02 -1.50; Rh 1.44 1.02 -1.50; Rh 0.00 -1.38 -1.86; Rh 2.69 -1.28 -1.95; Rh -2.69 -1.28 -1.95; Rh 0.00 2.19 -3.50; Rh 1.33 -0.10 -3.95; Rh -1.33 -0.10 -3.95"}, "saddle of the descent by a hop": {"energy_over_the_terrace_site_eV": 1.414, "nearest_neighbours_A": "2 Rh at 2.22", "distance_beyond_the_edge's_row_A": 0.9, "height_over_the_edge's_row_A": 1.5, "most_displaced_atom_of_the_slab": "Rh, by 0.14 Å", "adatom's_Bader_charge_e": 0.83, "adatom's_Hirshfeld_moment_muB": 0.0, "change_in_the_work_function_eV": -0.62, "adatom's_rough_share_of_the_motion_along_the_path": 0.99, "atoms_around_the_adatom_A": "Ta 0.00 0.00 0.00; Rh -1.45 -0.60 -1.57; Rh 1.45 -0.60 -1.57; Rh 0.00 -2.83 -1.95; Rh 0.00 0.64 -3.49; Rh 4.04 -0.62 -1.64; Rh -4.04 -0.62 -1.64; Rh 2.70 -2.87 -1.98; Rh -2.70 -2.87 -1.98"}, "saddle of the descent by exchange": {"energy_over_the_terrace_site_eV": 0.621, "nearest_neighbours_A": "1 Rh at 2.26, 1 Rh at 2.29, 1 Rh at 2.44", "distance_beyond_the_edge's_row_A": -0.77, "height_over_the_edge's_row_A": 1.67, "most_displaced_atom_of_the_slab": "Rh, by 0.35 Å", "adatom's_Bader_charge_e": 1.0, "adatom's_Hirshfeld_moment_muB": 0.0, "change_in_the_work_function_eV": -0.59, "adatom's_rough_share_of_the_motion_along_the_path": 0.64, "atoms_around_the_adatom_A": "Ta 0.00 0.00 0.00; Rh -1.15 1.35 -1.41; Rh 0.41 -1.31 -1.83; Rh 1.71 1.05 -1.38; Rh -2.31 -1.14 -1.79; Rh 3.05 -1.19 -1.84; Rh -0.98 0.02 -3.79; Rh 0.35 2.31 -3.39; Rh -3.72 1.08 -1.51; Rh 1.68 0.01 -3.84"}, "site at the step's foot": {"energy_over_the_terrace_site_eV": -1.01, "nearest_neighbours_A": "1 Rh at 2.43, 2 Rh at 2.48, 2 Rh at 2.56", "distance_beyond_the_edge's_row_A": 2.28, "height_over_the_edge's_row_A": -0.13, "most_displaced_atom_of_the_slab": "Rh, by 0.14 Å", "adatom's_Bader_charge_e": 1.16, "adatom's_Hirshfeld_moment_muB": 0.0, "change_in_the_work_function_eV": -0.26, "atoms_around_the_adatom_A": "Ta 0.00 0.00 0.00; Rh 0.00 -1.04 -2.20; Rh 1.36 1.25 -1.66; Rh -1.36 1.25 -1.66; Rh 1.35 -2.17 -0.21; Rh -1.35 -2.17 -0.21; Rh 2.69 -1.01 -2.13; Rh -2.69 -1.01 -2.13; Rh 0.00 3.53 -1.37"}, "saddle along the step's foot": {"energy_over_the_terrace_site_eV": -0.489, "nearest_neighbours_A": "1 Rh at 2.32, 1 Rh at 2.33, 2 Rh at 2.49", "distance_beyond_the_edge's_row_A": 2.04, "height_over_the_edge's_row_A": -0.25, "most_displaced_atom_of_the_slab": "Rh, by 0.36 Å", "adatom's_Bader_charge_e": 1.14, "adatom's_Hirshfeld_moment_muB": 0.0, "change_in_the_work_function_eV": -0.24, "adatom's_rough_share_of_the_motion_along_the_path": 0.78, "atoms_around_the_adatom_A": "Ta 0.00 0.00 0.00; Rh 0.00 -2.31 0.13; Rh 0.00 1.64 -1.66; Rh 1.37 -0.80 -1.93; Rh -1.37 -0.80 -1.93; Rh 2.67 -2.06 -0.05; Rh -2.68 -2.06 -0.05; Rh 2.68 1.49 -1.61; Rh -2.68 1.49 -1.61; Rh 0.00 -3.12 -2.41; Rh 0.00 0.32 -4.04; Rh 1.36 3.77 -1.23; Rh -1.36 3.77 -1.23"}, "rearranged structure": {"energy_over_the_terrace_site_eV": -1.301, "nearest_neighbours_A": "1 Rh at 2.46, 1 Rh at 2.55, 1 Rh at 2.60, 1 Rh at 2.62, 1 Rh at 2.66, 1 Rh at 2.70, 1 Rh at 2.72, 1 Rh at 2.74", "distance_beyond_the_edge's_row_A": 0.14, "height_over_the_edge's_row_A": 0.01, "most_displaced_atom_of_the_slab": "Rh, by 2.57 Å, with its neighbours 1 Ta at 2.46, 1 Rh at 2.55, 1 Rh at 2.63, 1 Rh at 2.64 Å", "adatom's_Bader_charge_e": 1.32, "adatom's_Hirshfeld_moment_muB": 0.0, "change_in_the_work_function_eV": -0.15, "atoms_around_the_adatom_A": "Ta 0.00 0.00 0.00; Rh -1.26 2.07 0.42; Rh 1.32 1.12 -1.87; Rh -0.02 -1.18 -2.31; Rh -1.37 1.10 -1.94; Rh 2.66 -0.13 -0.01; Rh -1.36 -2.30 -0.35; Rh 1.33 -2.35 -0.36; Rh -2.74 -0.08 -0.01; Rh -0.02 3.38 -1.50; Rh 2.65 -1.18 -2.34; Rh -2.70 -1.19 -2.35"}}, "clean_surface": {"work_function_eV": {"PBEsol": 5.09, "r²SCAN+rVV10": 5.02, "RPBE": 4.78}, "largest_Hirshfeld_moment_of_an_atom_muB": {"PBEsol": 0.0, "r²SCAN+rVV10": 0.73, "RPBE": 0.0}}, "free_atom": {"moment_muB": {"PBEsol": 3.0, "r²SCAN+rVV10": 3.0, "RPBE": 3.0}}, "notes_on_the_results": {"doubts": ["The search met a structure in which the atom has gone beneath the surface, or displaced or reacted with its atoms, and which is 0.29 eV lower in PBEsol. So any barriers are those of a metastable adatom. In PBEsol that structure is the exchange's end.", "In PBEsol a path between sites leads down into a rearranged structure, on the corrected potential. It wasn't counted as a hop, so the atom may well sink or react before it hops, and no rates are given.", "The clean slab is magnetic in r²SCAN+rVV10 (up to 0.73 μB on an atom), but not in PBEsol and RPBE. That magnetism may be an error of the functional, which its values then carry."]}, "run_times": ["r²SCAN+rVV10 relaxation of a bulk metal in the DFT code (1 atoms): 9 s on 8 vCPUs (AMD EPYC).", "r²SCAN+rVV10 relaxation of a clean slab (96 atoms): 7,066 s on 16 vCPUs (AMD EPYC).", "PBEsol relaxation of a bulk metal in the DFT code (1 atoms): 8 s on 8 vCPUs (AMD EPYC).", "PBEsol relaxation of a clean slab, 2 runs (96 atoms): 196 to 647 s each on 16 vCPUs (AMD EPYC).", "search for sites and paths on the learned potential PET-MAD-S v1.6.0 (97 atoms): 423 s on 8 vCPUs (AMD EPYC).", "PBEsol single points that steer the search in the DFT code, 6 runs (97 atoms): 159 to 395 s each on 16 vCPUs (AMD EPYC, Intel Xeon).", "search for sites and paths on the learned potential PET-MAD-S v1.6.0, corrected to the DFT points so far, 3 runs (97 atoms): 267 to 891 s each on 8 vCPUs (AMD EPYC, Intel Xeon).", "PBEsol points that settle a minimum, and its search for lower states, in the DFT code, 4 runs (97 atoms): 817 to 2,092 s each on 16 vCPUs (AMD EPYC, Intel Xeon).", "PBEsol points that settle a saddle, and its search for lower states, in the DFT code, 4 runs (97 atoms): 697 to 1,294 s each on 16 vCPUs (AMD EPYC, Intel Xeon).", "PBEsol single point of a clean slab, with the search for lower states, in the DFT code (96 atoms): 812 s on 16 vCPUs (AMD EPYC).", "PBEsol states of a free atom in the DFT code (1 atoms): 16 s on 8 vCPUs (AMD EPYC).", "PBEsol single points for the adatom's vibrations in the DFT code, 6 runs (97 atoms): 581 to 749 s each on 16 vCPUs (AMD EPYC 9755).", "r²SCAN+rVV10 single point of a clean slab, with the search for lower states, in the DFT code (96 atoms): 1,578 s on 16 vCPUs (AMD EPYC).", "r²SCAN+rVV10 states of a free atom in the DFT code (1 atoms): 49 s on 8 vCPUs (AMD EPYC).", "r²SCAN+rVV10 points that settle a minimum, and its search for lower states, in the DFT code, 3 runs (97 atoms): 902 to 1,237 s each on 32 vCPUs (AMD EPYC).", "r²SCAN+rVV10 points that settle a saddle, and its search for lower states, in the DFT code, 4 runs (97 atoms): 1,530 to 2,737 s each on 32 vCPUs (AMD EPYC, Intel Xeon).", "RPBE relaxation of a bulk metal in the DFT code (1 atoms): 8 s on 8 vCPUs (AMD EPYC).", "RPBE relaxation of a clean slab, 2 runs (96 atoms): 241 to 549 s each on 16 vCPUs (AMD EPYC).", "RPBE single point of a clean slab, with the search for lower states, in the DFT code (96 atoms): 771 s on 16 vCPUs (AMD EPYC).", "RPBE states of a free atom in the DFT code (1 atoms): 17 s on 8 vCPUs (AMD EPYC).", "RPBE points that settle a minimum, and its search for lower states, in the DFT code, 3 runs (97 atoms): 619 to 2,562 s each on 16 vCPUs (AMD EPYC, Intel Xeon).", "RPBE points that settle a saddle, and its search for lower states, in the DFT code, 4 runs (97 atoms): 831 to 1,781 s each on 16 vCPUs (AMD EPYC, Intel Xeon)."]}